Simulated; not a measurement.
{"formula": "Mn3FeRh4", "space_group": "Pmmm", "property": "Bader charges", "method": {"name": "r²SCAN, with Bader's analysis of the density", "program": "our DFT code", "known_error": "In our tests on over 100 crystals, our DFT code's and VASP's mean charges of an element differed by 0.01 e in the median, and by about 0.3 e at most, in perchlorates, where our DFT code's match a calculation with all the electrons."}, "notes": ["Sites are numbered by element in the order of the structure's list, and are given only where an element's atoms differ by 0.05 e or more.", "A Bader charge is not an oxidation state: in a salt it's usually smaller, and in an alloy it also counts how the atoms share the space.", "Our own script averages the atoms' charges, and gives any maximum of the density on a bond between two like atoms of a non-metal or metalloid to those atoms.", "Electrons between the atoms, as in an electride, count as an atom's unless the density has a maximum there.", "The remaining notes are on the crystal's structure and ground state.", "r²SCAN puts the magnetic metals Cr, Fe and Co too low in energy beside many of their compounds, so one that has been made can seem unstable, most of all where that element is among its competing phases.", "r²SCAN can give a metal moments that are too large, or that the real one lacks, and can choose the wrong order.", "r²SCAN's large moments on Mn made several metals' volumes over 5% too large in our tests."], "caution": "The crystal's structure or ground state is in some doubt; see the notes after the results.", "structure": {"cell": {"a": 3.065, "b": 4.252, "c": 8.525}, "sites": [["Mn", "1a", 0, 0, 0], ["Mn", "2r", 0, 0.5, 0.2494], ["Fe", "1c", 0, 0, 0.5], ["Rh", "1f", 0.5, 0.5, 0], ["Rh", "1h", 0.5, 0.5, 0.5], ["Rh", "2s", 0.5, 0, 0.2552]], "relaxed_in": "r²SCAN", "starting_structure": "a calculated one from the Alexandria database"}, "values": {"mean_charges_e": {"Mn": 0.82, "Fe": 0.71, "Rh": -0.79}, "charges_of_unlike_sites_e": {"Rh1": -0.86, "Rh2": -0.73, "Rh3": -0.78}, "mean_basin_volumes_Å3": {"Mn": 10.4, "Fe": 10.5, "Rh": 17.4}}, "ground_state": {"method": "r²SCAN", "program": "our DFT code", "energy_above_hull_meV_per_atom": 1, "magnetic_order": "antiferromagnetic"}, "notes_on_the_results": {"notes": ["The remaining notes are on the crystal's structure and ground state.", "In its magnetic order, a distortion shifts atoms by up to 0.02 Å, which is averaged out in the structure that is given.", "The ground state leaves out spin–orbit coupling, which is strong on Rh, and can change or remove the moments, and with them the order and any gap."]}, "run_times": {"this_property": ["Our DFT code, r²SCAN single point with Bader charges (16 atoms, 384 k-points, spin-polarised): 2.0 min on 16 vCPUs (AMD EPYC)."]}}